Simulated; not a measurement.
{"reaction": "[Hf(OH)₄(H₂O)₂] + C₄H₇NO₄ ⇌ [Hf(C₄H₆NO₄)(OH)₃(H₂O)₂] + H₂O", "what": "Exchange of hydroxide, oxide or water for C₄H₇NO₄, to give Hf(IV) with 1 × L-aspartate, at a net charge of 0", "ligand": {"name": "L-aspartate", "as_a_neutral_molecule": "C₄H₇NO₄", "SMILES_without_its_movable_protons,_and_with_its_donors_numbered": "[NH2:1][C@@H](CC([O-:4])=[O:5])C([O-:2])=[O:3]"}, "about": "An equilibrium in water at 25 °C and infinite dilution, of the sort that decides what wet etches, cleans and polishes dissolve and keep in solution. A complex here has one central atom, and is given in its lowest form found, with whatever number of bound waters that has. Ions and ligands are crossed to fill series, so many of these species would really precipitate, polymerise or react further, or form too slowly to be seen, and none of that is considered.", "series": ["Exchange of hydroxide, oxide or water for C₄H₇NO₄, to give M(IV) with 1 × L-aspartate, at a net charge of 0", "Exchange of hydroxide, oxide or water for L, with a charge of 0, to give Hf(IV) with 1 × L, at a net charge of 0", "Exchange of hydroxide, oxide or water for C₄H₇NO₄, to give Hf(IV) with n × L-aspartate, at a net charge of 0", "Exchange of hydroxide, oxide or water for C₄H₇NO₄, to give Hf(IV) with 1 × L-aspartate, at a net charge of q"], "method": {"solvent": "There are two models of the water, both inside a continuum. The fuller one gives each solute 12 explicit outer waters, beyond any that are bound to its centre. The other has no outer waters. The continuum has no hydrogen bonds, and hydrates small or highly charged ions too weakly, so without outer waters a reaction that neutralises charge is often too favourable by many powers of ten.", "structures": "The learned potential OrbMol-v2, with a cheap continuum and corrections from DFT, searched the number of bound waters, the donors, the protons' places, the shape and the conformation. The lowest forms were then relaxed in B3LYP-D4 by PySCF, in C-PCM water with SMD's radii, with def2-SVP on H to F, def2-TZVP on heavier atoms (less the main groups' f functions), and diffuse functions on N, chalcogens and halogens. They were ranked by their free energy in ωB97M-V, the main method, less 8 kJ/mol for each bound water, which is our estimate of its gain from outer waters. The lowest was given outer waters, as were any close second and any likely form with one or two more bound waters, which may last only among outer ones. The lowest of those was then taken, by that method and the potential's vibrations, or by DFT's own where those were in doubt. It's used in every method. The model with no outer waters uses the form from which that cluster was begun, which needn't be its own lowest. Except under its clusters, a species is described below as it is with no outer waters.", "outer_waters": "The learned potential searched about 250 arrangements of the outer waters on that form, and B3LYP-D4 relaxed the whole of the likeliest cluster in which the solute keeps its protons and ligands. Its vibrations are from one-sided differences of DFT's forces, less the potential's estimate of their anharmonic error. A solute X has the chemical potential of X(H₂O)₁₂, less that of (H₂O)₁₂ at a twelfth of the liquid's concentration. One minimum so stands for the liquid's many arrangements. Bound waters may come off as it relaxes, which leaves more than 12 outer ones, and those further ones are subtracted at water's own chemical potential. The solute's conformation isn't searched again among the waters, so it may keep an inner hydrogen bond that they would really open. A free ligand, or an ion with only water's ligands, usually has the mean of two or three independent searches. Any CCSD(T) value with outer waters is ωB97M-V's, plus what CCSD(T) changes in the reaction without them, in which each proton is for this counted as H₃O⁺ less H₂O. There is none if a species has another form among the waters.", "free_energies": "All methods share the terms for nuclear motion: a rigid rotor with B3LYP-D4's unscaled harmonic vibrations, from differences of its forces, with Grimme's free-rotor entropy for modes under about 100 cm⁻¹. Small imaginary wavenumbers, which waters' nearly free turns often give, count as real. The terms include the spin's multiplicity and the symmetry number, which for a complex and its clusters is that of its donors on the nearest ideal polyhedron, halved if it's chiral and its ligand isn't. A linear complex has the whole molecule's, if that is larger. Other forms, conformers and orbital degeneracy aren't counted. Solutes are at 1 mol/L, and water is the pure liquid.", "stand_ins": "So it searched again, with a closed-shell element standing in for the centre, for the outer waters of [Hf(OH)₄(H₂O)₂], and for the outer waters of [Hf(C₄H₆NO₄)(OH)₃(H₂O)₂]. DFT relaxed both results with the real element, and the second was taken if it was clearly lower or a new form.", "open_forms": "Where one of the free ligand's lowest forms was closed by a hydrogen bond from an acidic OH, its open conformers were searched too, and the lowest was also given outer waters, unless it lay far higher.", "energies": "Final energies are single points by PySCF, in the def2-TZVPD basis with density fitting, in SMD's continuum of water at 25 °C, with SMD18's radii for Br and I and at least 2 Å for each metal. Elements past Kr have def2's scalar-relativistic core potentials, and there is no other relativity, no spin–orbit coupling and no counterpoise correction. The second continuum is C-PCM, with 1.2 times the van der Waals radii (1.32 Å for H, and at least 2.4 Å for metals) and no surface tensions. The values in a vacuum are on the same structures. There most ions with two or more negative charges don't bind their last electrons, which only the basis holds in.", "water": "With outer waters, a water molecule's chemical potential is the step from (H₂O)₁₂ to (H₂O)₁₃, by the means of about 16 searches of each. Without them, it's that of one molecule in the continuum, at 55.34 mol/L.", "properties": "Charges, spins and Wiberg's bond orders are of ωB97M-V's orbitals in SMD, in intrinsic atomic orbitals that are built on the free atoms' Hartree–Fock orbitals. The frontier levels are that calculation's too, where the lowest empty one is often a diffuse state, and the dipole is about the centre of mass.", "tests": "Of 464 species that were searched again with twice the starts, 13 came out over 14 kJ/mol lower with outer waters, which is 2.5 powers of ten in a constant, and 13 as much higher. The largest fall was 25 kJ/mol. Of 925 searches of outer waters on ions that had several, 1 ended over 25 kJ/mol above their middle one, or the lower of two. Such a stray is left out, but wouldn't be noticed in a complex with a ligand, which nearly always has only one. In 189 reactions with no outer waters, ωB97M-V/def2-QZVPPD was 2.9 kJ/mol from the main method on average (4.2% of their free energies' mean size). In 189 reactions with no outer waters, ωB97M-V by Psi4 was 0.9 kJ/mol from the main method on average (1.3% of their free energies' mean size).", "runs": "The runs below include those on rival forms, whose warnings needn't apply to the forms that are used."}, "results": [{"model": "with 12 outer waters", "equation": "[Hf(OH)₄(H₂O)₂] + C₄H₇NO₄ ⇌ [Hf(C₄H₆NO₄)(OH)₃(H₂O)₂] + H₂O", "known_error": "We found too few measured constants of this sort to check it. As a rough guide, this is the check of our binding constants. Against 553 binding constants that were measured, or follow from measured constants, ωB97M-V's values with 12 outer waters were 2.5 powers of ten off on average (50% of their mean size), with a mean error of +1.8.", "scatter": "Independent searches of one solute's outer waters scatter by about 6 kJ/mol, which here is a standard deviation of about 1.3 in the value.", "log₁₀ K of exchange": {"ωB97M-V": 8.2, "PBE0-D3(BJ)": 8.7, "r²SCAN-D4": 8.0}, "agreement": "The 3 methods agree in sign, and span 0.7, or 9% of ωB97M-V's value. They share the structures and the model of the water, whose errors aren't in that spread."}, {"model": "with no outer waters", "equation": "[Hf(OH)₄(H₂O)₂] + C₄H₇NO₄ ⇌ [Hf(C₄H₆NO₄)(OH)₃(H₂O)₂] + H₂O", "known_error": "We found too few measured constants of this sort to check it. As a rough guide, this is the check of our binding constants. Against 553 binding constants that were measured, or follow from measured constants, ωB97M-V's values with no outer waters were 9.3 powers of ten off on average (185% of their mean size), with a mean error of +9.3.", "log₁₀ K of exchange": {"ωB97M-V": 8.6, "PBE0-D3(BJ)": 7.9, "r²SCAN-D4": 7.9, "LC-ωPBE-D3(BJ)": 8.0}, "agreement": "The 4 methods agree in sign, and span 0.7, or 8% of ωB97M-V's value. They share the structures and the model of the water, whose errors aren't in that spread.", "in_another_continuum": {"ωB97M-V in C-PCM": 9.2}}], "free_energy's_parts_kJ_per_mol": {"ωB97M-V energy in a vacuum": -208.7, "ωB97M-V SMD solvation": 128.6, "B3LYP-D4 nuclear motion, with spin and symmetry": 31.0, "total with no outer waters": -49.1, "ωB97M-V change to the model with outer waters": 2.3, "total with 12 outer waters": -46.8}, "species": [{"species": "[Hf(OH)₄(H₂O)₂]", "spin": "singlet", "coordination_number": 6, "shape": "distorted octahedral", "opposite_each_other": ["H₂O and OH", "H₂O and OH", "OH and OH"], "bonds_to_the_centre": [{"donor": "OH", "B3LYP-D4_lengths_Å": [2.021, 2.024, 2.038, 2.04], "ωB97M-V_bond_orders": [0.82, 0.81, 0.76, 0.76]}, {"donor": "H₂O", "B3LYP-D4_lengths_Å": [2.356, 2.368], "ωB97M-V_bond_orders": [0.29, 0.28]}], "ωB97M-V_charges_e": {"Hf": 1.69, "H₂O, on average": 0.17, "OH, on average": -0.51}, "most_positive_proton": {"on": "O", "ωB97M-V_charge_e": 0.435, "B3LYP-D4_bond_length_Å": 0.971}, "ωB97M-V_levels_eV": {"highest filled": -10.552, "lowest empty": 0.599}, "ωB97M-V_dipole_D": 15.72, "ωB97M-V_SMD_solvation_energy_kJ_per_mol": -217.2, "B3LYP-D4_zero_point_energy_kJ_per_mol": 253.5, "symmetry_number": 2, "searched": {"relaxations by the learned potential": 264, "constitutions ranked by DFT": 9, "forms that DFT began to relax": 6}, "other_forms": [{"form": "[Hf(OH)₄(H₂O)]", "spin": "singlet", "shape": "trigonal bipyramidal", "donors": {"OH": 4, "H₂O": 1}, "free_energy_above_it_with_no_outer_waters_kJ_per_mol": {"ωB97M-V": 10.7, "PBE0-D3(BJ)": 4.7, "r²SCAN-D4": 11.2, "LC-ωPBE-D3(BJ)": 7.1}}], "its_clusters_with_outer_waters": [{"hydrogen_bonds_given_to_the_outer_waters": 7, "hydrogen_bonds_taken_from_them": 5, "ωB97M-V_charge_on_them_e": 0.03, "B3LYP-D4_bonds_to_the_centre_Å": {"OH": [1.998, 2.036, 2.067, 2.097], "H₂O": [2.283, 2.369]}, "ωB97M-V_chemical_potential_less_that_with_no_outer_waters_kJ_per_mol": -18.2}, {"hydrogen_bonds_given_to_the_outer_waters": 8, "hydrogen_bonds_taken_from_them": 5, "ωB97M-V_charge_on_them_e": 0.0, "B3LYP-D4_bonds_to_the_centre_Å": {"OH": [2.013, 2.021, 2.071, 2.114], "H₂O": [2.293, 2.334]}, "ωB97M-V_chemical_potential_less_that_with_no_outer_waters_kJ_per_mol": -17.4}, {"hydrogen_bonds_given_to_the_outer_waters": 6, "hydrogen_bonds_taken_from_them": 4, "ωB97M-V_charge_on_them_e": 0.13, "B3LYP-D4_bonds_to_the_centre_Å": {"OH": [2.0, 2.057, 2.061, 2.087], "H₂O": [2.28, 2.326]}, "ωB97M-V_chemical_potential_less_that_with_no_outer_waters_kJ_per_mol": -18.5}]}, {"species": "C₄H₇NO₄", "spin": "singlet", "the_ligands'_movable_protons_are_on": {"amine N": 1, "carboxyl O (like atom 4)": 1}, "conformation": "closed by a hydrogen bond from an acidic OH to another of its oxygens", "most_positive_proton": {"on": "N", "ωB97M-V_charge_e": 0.391, "B3LYP-D4_bond_length_Å": 1.03}, "ωB97M-V_most_negative_donor's_charge_e": -0.69, "ωB97M-V_levels_eV": {"highest filled": -10.29, "lowest empty": 0.918}, "ωB97M-V_dipole_D": 14.92, "ωB97M-V_SMD_solvation_energy_kJ_per_mol": -193.2, "B3LYP-D4_zero_point_energy_kJ_per_mol": 326.2, "symmetry_number": 1, "searched": {"relaxations by the learned potential": 660, "constitutions ranked by DFT": 9, "forms that DFT began to relax": 20}, "other_forms": [{"form": "C₄H₇NO₄", "spin": "singlet", "the_ligands'_movable_protons_are_on": {"amine N": 1, "carboxyl O (like atom 4)": 1}, "free_energy_above_it_with_no_outer_waters_kJ_per_mol": {"ωB97M-V": 5.0, "PBE0-D3(BJ)": 12.2, "r²SCAN-D4": 11.6, "LC-ωPBE-D3(BJ)": 8.9}}], "forms_compared_with_outer_waters": {"about": "Each is from its own search, and as DFT left it. Their free energies are by ωB97M-V and the learned potential's vibrations, and are unsure by about 10 kJ/mol. ", "forms": [{"form": "C₄H₇NO₄", "spin": "singlet", "the_ligands'_movable_protons_are_on": {"amine N": 1, "carboxyl O (like atom 4)": 1}, "conformation": "closed by a hydrogen bond from an acidic OH to another of its oxygens", "free_energy_kJ_per_mol": 0}, {"form": "C₄H₇NO₄", "spin": "singlet", "the_ligands'_movable_protons_are_on": {"amine N": 1, "carboxyl O (like atom 4)": 1}, "free_energy_kJ_per_mol": 0}]}, "its_clusters_with_outer_waters": [{"hydrogen_bonds_given_to_the_outer_waters": 3, "hydrogen_bonds_taken_from_them": 5, "ωB97M-V_charge_on_them_e": -0.1, "ωB97M-V_chemical_potential_less_that_with_no_outer_waters_kJ_per_mol": -1.3}, {"hydrogen_bonds_given_to_the_outer_waters": 3, "hydrogen_bonds_taken_from_them": 4, "ωB97M-V_charge_on_them_e": -0.03, "ωB97M-V_chemical_potential_less_that_with_no_outer_waters_kJ_per_mol": 0.1}, {"hydrogen_bonds_given_to_the_outer_waters": 2, "hydrogen_bonds_taken_from_them": 4, "ωB97M-V_charge_on_them_e": -0.03, "ωB97M-V_chemical_potential_less_that_with_no_outer_waters_kJ_per_mol": 0.1}]}, {"species": "[Hf(C₄H₆NO₄)(OH)₃(H₂O)₂]", "spin": "singlet", "coordination_number": 6, "shape": "distorted octahedral", "opposite_each_other": ["H₂O and OH", "H₂O and OH", "OH and carboxyl O (like atom 4) of C₄H₆NO₄"], "bonds_to_the_centre": [{"donor": "carboxyl O (like atom 4) of C₄H₆NO₄", "B3LYP-D4_lengths_Å": [2.172], "ωB97M-V_bond_orders": [0.45]}, {"donor": "OH", "B3LYP-D4_lengths_Å": [2.005, 2.006, 2.009], "ωB97M-V_bond_orders": [0.85, 0.84, 0.85]}, {"donor": "H₂O", "B3LYP-D4_lengths_Å": [2.305, 2.332], "ωB97M-V_bond_orders": [0.33, 0.3]}], "ωB97M-V_charges_e": {"Hf": 1.72, "C₄H₆NO₄": -0.48, "H₂O, on average": 0.11, "OH, on average": -0.48}, "the_ligands'_movable_protons_are_on": {"amine N": 1}, "most_positive_proton": {"on": "O", "ωB97M-V_charge_e": 0.431, "B3LYP-D4_bond_length_Å": 0.97}, "ωB97M-V_levels_eV": {"highest filled": -10.228, "lowest empty": 0.725}, "ωB97M-V_dipole_D": 12.29, "ωB97M-V_SMD_solvation_energy_kJ_per_mol": -251.0, "B3LYP-D4_zero_point_energy_kJ_per_mol": 525.2, "symmetry_number": 1, "searched": {"relaxations by the learned potential": 264, "constitutions ranked by DFT": 32, "forms that DFT began to relax": 9}, "other_forms": [{"form": "[Hf(C₄H₅NO₄)(OH)₂(H₂O)]", "spin": "singlet", "shape": "octahedral", "donors": {"amine N of C₄H₅NO₄": 1, "carboxyl O (like atom 4) of C₄H₅NO₄": 1, "carboxyl O (like atom 2) of C₄H₅NO₄": 1, "OH": 2, "H₂O": 1}, "free_energy_above_it_with_no_outer_waters_kJ_per_mol": {"ωB97M-V": -8.1, "PBE0-D3(BJ)": -7.6, "r²SCAN-D4": 4.9, "LC-ωPBE-D3(BJ)": -16.1}}, {"form": "[Hf(C₄H₆NO₄)(OH)₃(H₂O)]", "spin": "singlet", "shape": "octahedral", "donors": {"carboxyl O (like atom 4) of C₄H₆NO₄": 1, "carboxyl O (like atom 2) of C₄H₆NO₄": 1, "OH": 3, "H₂O": 1}, "the_ligands'_movable_protons_are_on": {"amine N": 1}, "free_energy_above_it_with_no_outer_waters_kJ_per_mol": {"ωB97M-V": 6.9, "PBE0-D3(BJ)": 8.6, "r²SCAN-D4": 12.8, "LC-ωPBE-D3(BJ)": 4.2}}], "B3LYP-D4_harmonic_wavenumbers_cm⁻¹": "18i 41 62 84 93 100 109 118 130 139 152 165 170 185 189 192 199 210 233 253 280 297 307 332 336 343 363 366 426 459 478 528 544 554 573 577 593 597 626 697 707 808 816 860 900 905 960 978 1052 1101 1121 1230 1316 1335 1366 1382 1420 1435 1454 1544 1580 1588 1599 1620 1631 3063 3107 3142 3163 3236 3381 3462 3498 3633 3798 3799 3839 3854", "B3LYP-D4_atoms_Å": "Hf 0.000 0.000 0.000; N -1.228 -3.391 -2.794; C -2.441 -2.526 -2.913; C -3.271 -2.577 -1.635; C -2.644 -1.842 -0.464; O -1.389 -1.567 -0.575; O -3.327 -1.539 0.530; C -1.985 -1.103 -3.318; O -0.873 -1.001 -3.888; O -2.777 -0.161 -3.047; H -1.474 -4.386 -2.707; H -0.622 -3.270 -3.617; H -3.033 -2.933 -3.746; H -3.440 -3.625 -1.332; H -4.263 -2.148 -1.824; O -1.548 0.040 1.707; O 0.664 1.762 0.689; O 1.218 -1.187 1.069; O 0.918 -0.124 -1.780; O -1.673 1.247 -1.041; H -0.682 -3.113 -1.964; H -2.111 0.816 -1.824; H -2.340 -0.510 1.442; H -1.880 0.907 1.989; H 0.205 2.598 0.839; H 1.667 -1.980 0.747; H 0.430 -0.385 -2.584; H -1.396 2.129 -1.334", "forms_compared_with_outer_waters": {"about": "Each is from its own search, and as DFT left it. Their free energies are by ωB97M-V and the learned potential's vibrations, and are unsure by about 10 kJ/mol. ", "forms": [{"form": "[Hf(C₄H₆NO₄)(OH)₃(H₂O)₂]", "spin": "singlet", "shape": "octahedral", "donors": {"carboxyl O (like atom 4) of C₄H₆NO₄": 1, "H₂O": 2, "OH": 3}, "the_ligands'_movable_protons_are_on": {"amine N": 1}, "free_energy_kJ_per_mol": 0}, {"form": "[Hf(C₄H₆NO₄)(OH)₃(H₂O)₃]", "spin": "singlet", "shape": "capped octahedral", "donors": {"carboxyl O (like atom 4) of C₄H₆NO₄": 1, "H₂O": 3, "OH": 3}, "the_ligands'_movable_protons_are_on": {"amine N": 1}, "free_energy_kJ_per_mol": 12}, {"form": "[Hf(C₄H₅NO₄)(OH)₂(H₂O)]", "spin": "singlet", "shape": "octahedral", "donors": {"amine N of C₄H₅NO₄": 1, "carboxyl O (like atom 4) of C₄H₅NO₄": 1, "carboxyl O (like atom 2) of C₄H₅NO₄": 1, "OH": 2, "H₂O": 1}, "free_energy_kJ_per_mol": 27}]}, "its_clusters_with_outer_waters": [{"hydrogen_bonds_given_to_the_outer_waters": 4, "hydrogen_bonds_taken_from_them": 7, "ωB97M-V_charge_on_them_e": -0.15, "B3LYP-D4_bonds_to_the_centre_Å": {"carboxyl O (like atom 4) of C₄H₆NO₄": [2.155], "OH": [2.013, 2.018, 2.047], "H₂O": [2.234, 2.322]}, "ωB97M-V_chemical_potential_less_that_with_no_outer_waters_kJ_per_mol": -25.1}], "the_first_cluster's_B3LYP-D4_atoms_Å": "Hf 0.000 0.000 0.000; N -0.314 -2.273 -3.722; C -1.391 -1.304 -4.091; C -2.651 -1.511 -3.252; C -2.483 -1.104 -1.800; O -1.266 -1.066 -1.380; O -3.463 -0.840 -1.083; C -0.822 0.130 -3.998; O 0.421 0.268 -4.178; O -1.622 1.057 -3.732; H -0.688 -3.225 -3.487; H 0.383 -2.365 -4.469; H -1.637 -1.495 -5.146; H -2.947 -2.572 -3.277; H -3.481 -0.944 -3.690; O -1.990 0.147 1.005; O 0.793 1.366 1.248; O 0.489 -1.712 0.950; O 1.469 -0.118 -1.420; O -0.804 1.810 -1.212; H 0.172 -1.954 -2.874; H -1.123 1.600 -2.124; H -2.707 -0.174 0.401; H -2.324 0.978 1.475; H 1.549 1.936 0.987; H 0.776 -1.800 1.870; H 1.249 0.150 -2.331; H -0.128 2.540 -1.321; O -0.328 2.761 3.262; H 0.021 3.662 3.193; H 0.118 2.252 2.530; O 1.024 3.716 -1.519; H 1.739 3.560 -0.848; H 0.725 4.629 -1.395; O 2.893 2.942 0.257; H 3.425 2.275 -0.261; H 3.525 3.506 0.726; O 4.107 1.375 -3.908; H 3.782 0.488 -4.185; H 3.297 1.938 -3.969; O -2.811 2.338 2.187; H -1.966 2.610 2.622; H -2.876 2.893 1.374; O 1.681 2.714 -4.055; H 1.466 3.110 -3.183; H 1.147 1.884 -4.094; O 2.730 -2.400 -2.118; H 3.597 -2.429 -1.687; H 2.295 -1.572 -1.775; O 3.972 0.954 -1.166; H 4.137 1.164 -2.117; H 3.087 0.512 -1.193; O 0.870 -3.922 -0.656; H 1.569 -3.525 -1.221; H 0.653 -3.188 -0.031; O 2.849 -1.060 -4.612; H 1.963 -0.641 -4.547; H 2.901 -1.610 -3.801; O -0.991 -4.690 -2.494; H -1.880 -4.674 -2.108; H -0.380 -4.438 -1.751; O -2.815 3.567 -0.287; H -3.636 3.390 -0.772; H -2.165 2.924 -0.647"}], "run_times": ["a search by a learned potential (OrbMol-v2, with a cheap continuum), with single points by B3LYP-D4 in C-PCM water in PySCF, 2 runs (3 to 18 atoms): 18 to 164 s each on 8 vCPUs (AMD EPYC).", "relaxation of the likeliest forms by B3LYP-D4 in C-PCM water, in PySCF, 4 runs (16 to 18 atoms): 281 to 314 s each on 8 vCPUs (AMD EPYC, Intel Xeon).", "a search by a learned potential (OrbMol-v2, with a cheap continuum), with single points and forces by B3LYP-D4 in C-PCM water in PySCF (21 atoms): 214 s on 8 vCPUs (AMD EPYC).", "relaxation of the likeliest forms by B3LYP-D4 in C-PCM water, in PySCF (3 atoms): 17 s on 4 vCPUs (AMD EPYC).", "vibrations by B3LYP-D4 in C-PCM water, in PySCF, 2 runs (3 to 12 atoms): 5 to 464 s each on 4 vCPUs (AMD EPYC).", "def2-TZVPD single points in PySCF, in four functionals in SMD water, and in ωB97M-V also in C-PCM and a vacuum, 11 runs (3 to 22 atoms): 11 to 1,387 s each on 4 vCPUs (AMD EPYC, Intel Xeon).", "vibrations by B3LYP-D4 in C-PCM water, in PySCF, 6 runs (15 to 28 atoms): 129 to 1,454 s each on 16 vCPUs (AMD EPYC, Intel Xeon).", "a search for forms with more bound waters by a learned potential (OrbMol-v2, with a cheap continuum), with single points by B3LYP-D4 in C-PCM water in PySCF, 2 runs (21 to 34 atoms): 96 to 258 s each on 8 vCPUs (AMD EPYC).", "a search of outer waters by a learned potential (OrbMol-v2, with a cheap continuum), 12 runs (51 to 67 atoms): 575 to 1,324 s each on 32 vCPUs (AMD EPYC, Intel Xeon).", "relaxation with outer waters by B3LYP-D4 in C-PCM water, in PySCF, 14 runs (51 to 58 atoms): 485 to 2,667 s each on 16 vCPUs (AMD EPYC, Intel Xeon).", "a search of outer waters by a learned potential (OrbMol-v2, with a cheap continuum), with a closed-shell stand-in for the centre, 6 runs (51 to 67 atoms): 645 to 2,292 s each on 32 vCPUs (AMD EPYC, Intel Xeon).", "vibrations with outer waters by B3LYP-D4 in C-PCM water, in PySCF, 16 runs (51 to 64 atoms): 1,506 to 3,375 s each on 32 vCPUs (AMD EPYC, Intel Xeon).", "def2-TZVPD single points in PySCF, in three functionals in SMD water, 9 runs (51 to 52 atoms): 855 to 1,430 s each on 16 vCPUs (AMD EPYC, Intel Xeon).", "a search by a learned potential (OrbMol-v2, with a cheap continuum), with single points by B3LYP-D4 in C-PCM water in PySCF (16 atoms): 143 s on 16 vCPUs (AMD EPYC).", "a search by a learned potential (OrbMol-v2, with a cheap continuum), with single points and forces by B3LYP-D4 in C-PCM water in PySCF, 3 runs (16 to 34 atoms): 112 to 1,004 s each on 16 vCPUs (AMD EPYC, Intel Xeon).", "relaxation of the likeliest forms by B3LYP-D4 in C-PCM water, in PySCF (28 atoms): 1,005 s on 16 vCPUs (Intel Xeon).", "def2-TZVPD single points in PySCF, in four functionals in SMD water, and in ωB97M-V also in C-PCM and a vacuum, 3 runs (25 to 28 atoms): 622 to 857 s each on 8 vCPUs (AMD EPYC).", "relaxation with outer waters by B3LYP-D4 in C-PCM water, in PySCF, 4 runs (64 to 67 atoms): 823 to 1,297 s each on 32 vCPUs (AMD EPYC, Intel Xeon).", "def2-TZVPD single points in PySCF, in three functionals in SMD water, 3 runs (58 to 67 atoms): 1,080 to 1,723 s each on 32 vCPUs (AMD EPYC)."]}